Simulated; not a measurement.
{"formula": "SrCuTe0.733S0.267F", "space_group": "P4/nmm", "property": "random alloy", "of": {"alloy": "SrCuTe1-xSxF", "x": 0.267}, "method": {"name": "r²SCAN on a special quasirandom cell of 120 atoms, at 0 K and without the entropy of mixing; the gap is HSE06's without spin–orbit coupling, self-consistent on one k-point, plus what a dense mesh adds in the end members, and with degenerate band edges averaged", "program": "The DFT code, and icet 4.0 for the arrangement", "known_error": "In our tests on 80 compounds of Cu or Ag, HSE06 missed the measured gap by 0.35 eV on average, and was usually too narrow; in 15 alloys, mostly of tetrahedral semiconductors, its bowing was 0.2 eV off on average."}, "notes": ["The distances are means over each shared site's 4 nearest atoms."], "values": {"band_gap_eV": 2.54, "band_gap_with_spin_orbit_eV": 2.42, "gap_type": "direct", "valence_top_at": "Γ", "conduction_bottom_at": "Γ", "bowing_at_this_x_eV": 0.48, "end_members_gaps_in_this_structure_eV": {"SrCuTeF": 2.54, "SrCuSF": 2.88}, "mixing_energy_meV_per_atom": 8.3, "interaction_parameter_eV_per_shared_site": 0.169, "formation_energy_eV_per_atom": -2.159, "density_g_per_cm3": 5.73, "volume_Å3_per_atom": 19.73, "volume_above_vegards_law_percent": 0.7, "mean_nearest_neighbour_distances_Å": {"Cu–Te": 2.68, "Cu–S": 2.4}}, "structure": {"origin_choice": 2, "cell": {"a": 4.178, "c": 9.04}, "sites": [["Sr", "2c", 0.25, 0.25, 0.3486], ["Cu", "2a", 0.75, 0.25, 0], [{"Te": 0.733, "S": 0.267}, "2c", 0.25, 0.25, 0.8306], ["F", "2b", 0.75, 0.25, 0.5]], "relaxed_in": "r²SCAN", "starting_structure": "one between the relaxed SrCuTeF and SrCuSF, both begun in the structure of SrCuTeF, which is a calculated one from the Materials Project"}, "ground_state": {"method": "r²SCAN", "program": "dft", "energy_above_hull_meV_per_atom": 25}, "notes_on_the_results": {"notes": ["The gap with spin–orbit coupling is HSE06's, less the 0.12 eV that the coupling takes from r²SCAN's gap in this cell.", "Among measured and predicted phases the hull is of SrF2 (Fm-3m), Cu7Te4 (P-3m1), SrS (Fm-3m), SrTe (Fm-3m) and Cu, and lies 17 meV per atom below the end members in this structure, from which the mixing energy is taken.", "The structure is the supercell's average, in SrCuTeF's symmetry, and the atoms lie up to 0.52 Å from its sites. A learned potential took the relaxation's first steps, and DFT finished it.", "The formation energy is relative to fcc Sr (ferromagnetic in r²SCAN, unlike the real metal; the moments lower that metal by about 8 meV per Sr atom), fcc Cu, trigonal Te, orthorhombic S₈ and F₂ molecules."]}, "run_times": {"this_property": ["r²SCAN single point, 3 runs (8 atoms): from 4 s (75 k-points) to 10 s (64 k-points, spin-polarised) on 4 vCPUs (AMD EPYC), summing to 23 s.", "r²SCAN relaxation (8 atoms, 64 k-points, 6 steps): 14 s on 4 vCPUs (AMD EPYC).", "r²SCAN single point with band energies, 2 runs (8 atoms, 64 k-points): 6 s (bands at 3 k-points) and 12 s (bands at 58 k-points) on 4 vCPUs (AMD EPYC).", "r²SCAN+SOC single point with band energies (8 atoms, 75 k-points, bands at 9 k-points): 13 s on 4 vCPUs (AMD EPYC).", "r²SCAN+SOC single point with band energies (8 atoms, 75 k-points, with a search for the band edges over many further k-points): 7 s on 16 vCPUs (AMD EPYC).", "The learned potential PET-MAD, first guess at the structure, which DFT may not use (8 atoms): 9 s on 4 vCPUs (AMD EPYC).", "r²SCAN single point, 5 runs (8 atoms): from 8 s (294 k-points) to 15 s (120 k-points) on 4 vCPUs (AMD EPYC), summing to 53 s.", "r²SCAN relaxation, 2 runs (8 atoms): 10 s (64 k-points, 6 steps) and 10 s (75 k-points, 5 steps) on 4 vCPUs (AMD EPYC).", "r²SCAN relaxation (120 atoms, 2×2×2 k-mesh, 6 steps): 4.3 min on 16 vCPUs (Intel Xeon).", "r²SCAN single point with band energies, 4 runs (8 atoms): from 6 s (64 k-points, bands at 3 k-points) to 10 s (64 k-points, bands at 63 k-points) on 4 vCPUs (AMD EPYC), summing to 29 s.", "r²SCAN single point with band energies (120 atoms, 1 k-point, bands at 1 k-point): 27 s on 16 vCPUs (AMD EPYC).", "The learned potential PET-MAD, relaxations of the shaken end members, with the choice of their supercell (120 atoms): 65 s on 4 vCPUs (AMD EPYC).", "HSE06 single point with band energies, 4 runs (8 atoms, bands at 1 k-point): from 12 s (64 k-points) to 13 s (15 k-points) on 16 vCPUs (AMD EPYC), summing to 49 s.", "icet and the learned potential PET-MAD, search for a special quasirandom structure, and its relaxation to start DFT from (120 atoms): 97 s on 4 vCPUs (AMD EPYC).", "r²SCAN+SOC single point with band energies, 2 runs (8 atoms, 15 k-points, bands at 1 k-point): 9 to 15 s each on 4 vCPUs (AMD EPYC).", "r²SCAN+SOC single point with band energies (120 atoms, 1 k-point, bands at 1 k-point): 3.2 min on 16 vCPUs (AMD EPYC).", "HSE06 single point with unfolded bands (120 atoms, 1 k-point, bands at 1 k-point): 38 min on 32 vCPUs (AMD EPYC).", "Together these used 23 vCPU-hours.", "Of these, the runs added for a random alloy's supercell (methods run: r²SCAN, a learned potential, HSE06, r²SCAN+SOC) used 23 vCPU-hours.", "A calculation may also rest on runs that weren't added for it.", "Its runs, timed or not, include those on its pure end members."]}}